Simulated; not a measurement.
{"formula": "In3AsSe3", "space_group": "Cm", "property": "band gap", "method": {"name": "HSE06, without phonons or spin–orbit coupling, but for the values that name the coupling", "program": "dft"}, "notes": ["HSE06's band edges were sought on its k-mesh, at points where the ground state's bands lie at or near their edges, and where its own levels pointed to a narrower gap. So a place that symmetry doesn't fix is usually taken from those bands, and is only rough.", "Coordinates of k are in the reciprocal axes of the conventional cell."], "structure": {"cell": {"a": 13.843, "b": 4.15, "c": 7.223, "beta": 100.01}, "sites": [["In", "2a", 0, 0, 0], ["In", "2a", 0.2284, 0, 0.7636], ["In", "2a", 0.488, 0, 0.4963], ["As", "2a", 0.4214, 0, 0.8108], ["Se", "2a", 0.1847, 0, 0.0885], ["Se", "2a", 0.6791, 0, 0.5335], ["Se", "2a", 0.9122, 0, 0.299]], "relaxed_in": "r²SCAN+rVV10", "starting_structure": "a calculated one from the Materials Project"}, "values": {"band_gap_eV": 0.91, "gap_type": "indirect, but nearly direct", "valence_top_at": "near k = (0.7, 0, −0.14)", "conduction_bottom_at": "Γ", "least_direct_gap_eV": 0.93, "least_direct_gap_at": "Γ", "band_gap_with_spin_orbit_eV": 0.9}, "ground_state": {"method": "r²SCAN+rVV10", "program": "dft", "energy_above_hull_meV_per_atom": 18, "band_gap_eV": 0.44, "magnetic_order": "none"}, "notes_on_the_results": {"notes": ["The gap with spin–orbit coupling is HSE06's, less the 0.01 eV that the coupling takes from the gap in r²SCAN on this structure."], "on_the_method": {"known_error": "In our tests on 27 semiconductors to which it gave under 1 eV, HSE06 missed the measured gap by 0.2 eV on average."}}, "run_times": {"this_property": ["HSE06 single point with band energies (7 atoms, 80 k-points, bands at 1 k-point): 2.2 min on 16 vCPUs (Intel Xeon).", "r²SCAN single point, 2 runs (7 atoms): 14 s (48 k-points) and 24 s (200 k-points) on 4 vCPUs.", "r²SCAN single point with band energies, 2 runs (7 atoms, 120 k-points): 19 s (bands at 16 k-points) and 65 s (bands at 194 k-points) on 4 vCPUs (Intel Xeon 6975P-C).", "r²SCAN+SOC single point with band energies (7 atoms, 80 k-points, with a search for the band edges): 3.3 min on 16 vCPUs (Intel Xeon).", "Together these used 96 vCPU-minutes.", "Of these, the runs added for a study of the band edges with spin–orbit coupling used 61 vCPU-minutes."]}}